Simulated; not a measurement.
{"formula": "LiMn3(HSeO3)6(SeO3)2", "space_group": "R-3", "property": "band gap and magnetic moments under pressure", "method": {"name": "r²SCAN+U (U = 1.7 eV on Mn), from cells of slightly less and more volume with the shape and atoms relaxed, at 0 K", "program": "dft", "known_error": "In our tests of r²SCAN on nine mostly stiff crystals without moments, the gap's dE/d ln V was on average 1.0 eV from the measured one and its dE/dP 7 meV per GPa, though a soft crystal's error per GPa can be many times that, and those tests say nothing of a magnet's slopes."}, "notes": ["The remaining notes are on the crystal's structure and ground state.", "In our tests on oxides, the gap in r²SCAN with a U missed measured ones by 0.5 eV on average, and was about as often too wide as too narrow.", "r²SCAN+U can choose the wrong magnetic order, or give one to a crystal that really has none."], "caution": "Some of these results are doubtful; see the notes after them.", "values": {"gap_slope_with_pressure_meV_per_GPa": 0.3, "gap_slope_with_log_volume_eV": -0.01, "least_direct_gap_slope_with_log_volume_eV": -0.11, "log_moment_slope_with_log_volume": 0.07, "hydrostatic_bulk_modulus_GPa": 36.9}, "structure": {"cell": {"a": 11.136, "c": 14.955}, "sites": [["Li", "3a", 0, 0, 0], ["Mn", "9e", 0.5, 0, 0], ["H", "18f", 0.0869, 0.2571, 0.9086], ["Se", "6c", 0, 0, 0.3294], ["Se", "18f", 0.0368, 0.2844, 0.1182], ["O", "18f", -0.0009, 0.2758, 0.2269], ["O", "18f", 0.0117, 0.745, 0.2546], ["O", "18f", 0.0537, 0.1528, 0.3849], ["O", "18f", 0.072, 0.8902, 0.9182]], "relaxed_in": "r²SCAN+U (U = 1.7 eV on Mn)", "starting_structure": "a measured one from the Crystallography Open Database"}, "ground_state": {"method": "r²SCAN+U", "program": "dft", "energy_above_hull_meV_per_atom": 0, "band_gap_eV": 1.77, "magnetic_order": "ferromagnetic"}, "notes_on_the_results": {"notes": ["With 2% less and more volume (steps of 0.02 in ln V), and the shape and atoms relaxed, in the same magnetic order, the pressure changes by +0.76 and −0.71 GPa, which is a bulk modulus of 36.9 GPa. Each 1% of volume changes a by 0.28% and c by 0.44%.", "The r²SCAN+U gap changes by +1 meV when squeezed and by 0 meV when stretched, so dE/d ln V is −0.01 eV and dE/dP is 0.3 meV per GPa.", "The least direct gap changes by +3 meV when squeezed and by −1 meV when stretched, so its dE/d ln V is −0.11 eV and its dE/dP is 2.9 meV per GPa. The two sides differ, so that slope is rough.", "The integral of the spin density's size, which is 0.31 μB per atom, changes by −0.14% when squeezed and by +0.14% when stretched, so d ln m/d ln V is 0.07. The net moment doesn't change.", "A slope of under 1 eV in the volume is within the method's error, so even its sign is unsure."]}, "run_times": {"this_property": ["r²SCAN+U relaxation in a fixed cell, 5 runs (42 atoms, 81 k-points, spin-polarised): from 40 s (2 steps) to 1.7 min (8 steps) on 16 vCPUs (AMD EPYC), summing to 6.6 min.", "r²SCAN+U single point with band energies, 3 runs (42 atoms, 81 k-points, bands at 33 k-points, spin-polarised): 40 to 47 s each on 16 vCPUs (AMD EPYC), summing to 2.2 min.", "Together these used 2.3 vCPU-hours."]}}